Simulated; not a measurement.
{"formula": "NiTe4O12", "space_group": "P1", "property": "effective masses", "method": {"name": "r²SCAN+U without spin–orbit coupling or phonons, as the bare bands' conductivity masses, averaged over each edge's carriers at 300 K", "program": "The DFT code and BoltzTraP2 26.3.1", "known_error": "We have no test on magnets, whose masses depend strongly on the functional and the U."}, "notes": ["A carrier's mass is the harmonic mean over directions.", "The distance to the next band is the least at one k-point, among the states within 0.1 eV of the edge.", "A density-of-states mass is that of one band with both spins which would hold as many carriers.", "The moments are held in their order, which a real crystal may have lost at 300 K. Another order, even of nearly the same energy, can halve or double a heavy mass.", "The calculated cell is nearly 2 copies of a smaller one. That folds the bands, so the next band can be the same one, brought from another wavevector.", "These masses can depend strongly on the U, and with the same U two codes differed by a quarter in one of our tests. Real carriers in such a crystal may hop as small polarons, which are left out.", "The remaining notes are on the crystal's structure and ground state.", "In our tests on oxides of divalent Mn or Ni, the gap in r²SCAN with a U was mostly too narrow, by up to 1.8 eV.", "r²SCAN+U can choose the wrong magnetic order, or give one to a crystal that really has none."], "caution": "Some of these results are doubtful; see the notes after them.", "structure": {"cell": {"a": 5.043, "b": 5.523, "c": 7.533, "alpha": 84.01, "beta": 89.8, "gamma": 89.4}, "sites": [["Ni", "1a", -0.0008, 0.0019, 0.0007], ["Te", "1a", 0.0099, 0.3954, 0.6948], ["Te", "1a", 0.0235, 0.4051, 0.2242], ["Te", "1a", 0.4992, 0.8822, 0.6976], ["Te", "1a", 0.5105, 0.8741, 0.2154], ["O", "1a", 0.1258, 0.3436, 0.9294], ["O", "1a", 0.1802, 0.0167, 0.2432], ["O", "1a", 0.2054, 0.6895, 0.6274], ["O", "1a", 0.3004, 0.1798, 0.6201], ["O", "1a", 0.3651, 0.5568, 0.2704], ["O", "1a", 0.3626, 0.8589, 0.942], ["O", "1a", 0.6372, 0.8965, 0.4552], ["O", "1a", 0.686, 0.1556, 0.1241], ["O", "1a", 0.7066, 0.5879, 0.767], ["O", "1a", 0.806, 0.0743, 0.7616], ["O", "1a", 0.8228, 0.7072, 0.1313], ["O", "1a", 0.8693, 0.41, 0.4631]], "relaxed_in": "r²SCAN+U (U = 2.4 eV on Ni)", "starting_structure": "a calculated one from the Alexandria database"}, "values": {"electron_mass_mₑ": 0.9, "electron_masses_by_direction_mₑ": {"at 3° from [011]": 0.49, "at 22° from [01−1]": 1.3, "at 9° from a": 1.8}, "electron_density_of_states_mass_mₑ": 0.88, "effective_density_of_conduction_states_at_300_K_per_cm3": 2.1e+19, "distance_to_the_next_conduction_band_of_its_spin_eV": 1.77, "distance_to_the_conduction_bottom_of_the_other_spin_eV": 0.02, "hole_mass_mₑ": 1.7, "hole_masses_by_direction_mₑ": {"at 6° from b": 0.89, "at 6° from a": 2.1, "at 4° from the normal to the ab plane": 6.5}, "hole_density_of_states_mass_mₑ": 1.9, "effective_density_of_valence_states_at_300_K_per_cm3": 6.5e+19, "distance_to_the_next_valence_band_of_its_spin_eV": 1.05, "distance_to_the_valence_top_of_the_other_spin_eV": 0.01}, "ground_state": {"method": "r²SCAN+U", "program": "dft", "energy_above_hull_meV_per_atom": 108, "magnetic_order": "ferromagnetic", "kind_of_order_is_decided_in_this_method": false}, "notes_on_the_results": {"notes": ["The gap of these bands, 0.69 eV, is well under HSE06's, 1.27, but HSE06 can overstate the gaps of such compounds, so either may be the nearer.", "The remaining notes are on the crystal's structure and ground state.", "The magnetic order is undecided, since the lowest states are too close to rank with confidence."]}, "run_times": {"this_property": ["r²SCAN+U single point with band energies, 5 runs (17 atoms, 192 k-points, spin-polarised): from 61 s (bands at 132 k-points) to 92 s (bands at 300 k-points) on 16 vCPUs (AMD EPYC), summing to 6.4 min.", "BoltzTraP2, band interpolation and Boltzmann transport (17 atoms, 4 bands, 656 irreducible k-points): 9 s on 4 vCPUs (Intel Xeon).", "Together these used 1.7 vCPU-hours."]}}